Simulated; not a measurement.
{"formula": "Ag3In", "space_group": "Pm-3m", "property": "vacancy", "of": {"defect": "Ag vacancy", "charge": 0}, "method": {"name": "r²SCAN supercell, relaxed in a fixed cell", "program": "dft", "known_error": "In 25 pure metals the vacancy's energy was 0.3 eV from the measured one on average and up to 1.1 eV off; no alloy or metallic compound was checked, and of magnetic compounds only two oxides, whose O vacancies were 0.3 and 0.9 eV too high."}, "notes": ["It is in a supercell of 48 atoms that repeats every 10.3 Å.", "In the compound the chemical potential of Ag is at most its element's, and wherever it is lower, the vacancy costs less by as much.", "The remaining notes are on the crystal's structure and ground state.", "A real form can lie above another if it is made at high pressure or temperature. DFT can also misrank two forms, as r²SCAN puts rutile above anatase, and hcp Co above bcc."], "caution": "The crystal's structure or ground state is in some doubt; see the notes after the results.", "values": {"formation_energy_with_its_atom_put_in_its_element_eV": 0.51, "the_same_with_no_atom_moved_eV": 0.59, "element_as": "fcc Ag (space group Fm-3m)", "change_of_net_moment_muB": 0.0}, "structure": {"cell": {"a": 4.186}, "sites": [["Ag", "3c", 0, 0.5, 0.5], ["In", "1a", 0, 0, 0]], "relaxed_in": "r²SCAN", "starting_structure": "a measured one from the Crystallography Open Database"}, "ground_state": {"method": "r²SCAN", "program": "dft", "energy_above_hull_meV_per_atom": 13, "magnetic_order": "none"}, "notes_on_the_results": {"notes": ["Relaxing moves the nearest atoms: 8 Ag by under 0.01 Å on average; 4 In by 0.12 Å inwards on average.", "A learned potential (PET-OMat) gave DFT its first guess, and found no other low minimum by pushing the atoms around this vacancy.", "The remaining notes are on the crystal's structure and ground state.", "The crystal lies 13 meV per atom above another structure of this formula, one built by analogy with a form of Au₃In, in space group Pmmn."]}, "run_times": {"this_property": ["The learned potential PET-OMat, relaxations of a supercell with a vacancy (47 atoms, 1 defect position): 20 s on 16 vCPUs (Intel Xeon).", "r²SCAN relaxation in a fixed cell, 2 runs (3×3×3 k-mesh): 33 s (48 atoms, 3 steps) and 47 s (47 atoms, 4 steps) on 16 vCPUs (AMD EPYC).", "r²SCAN single point, 4 runs (47 atoms): from 33 s (3×3×3 k-mesh) to 3.0 min (192 k-points) on 16 vCPUs (AMD EPYC), summing to 5.8 min.", "r²SCAN single point, 2 runs (4 atoms): 6 s (324 k-points) and 20 s (2,304 k-points) on 4 vCPUs (AMD EPYC).", "Together these used 2.0 vCPU-hours.", "Its runs, timed or not, include those on the perfect crystal, but not any shared ones behind its element's energy."]}}